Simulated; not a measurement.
{"formula": "K2Mg(CO3)2·4H2O", "space_group": "P2_1/c", "property": "surface energy and band edges", "of": {"face": "(1 0 0)", "termination": "H, with O at 0.57 Å beneath it as cut"}, "method": {"name": "r²SCAN+rVV10 on a slab, with HSE06 for the band edges that are marked so", "program": "dft", "known_error": "In our tests on ten faces, ionisation energies were on average 0.4 eV off in HSE06 and 0.8 in r²SCAN, and up to 1.1 and 1.7 too low (MgO), and seven faces' affinities 0.3 and 0.4 eV off on average, and up to 0.9 and 1.2; the surface energy is untested."}, "notes": ["The band edges are the crystal's own, and leave out the face's states in the gap.", "The slab is bare and stoichiometric. A learned potential (PET-OMat) chose its cut and starting positions, from which r²SCAN+rVV10 relaxed it, with its middle held. A reconstruction may have been missed.", "The remaining notes are on the crystal's structure and ground state.", "The gap in r²SCAN+rVV10 is typically 20 to 30% too narrow, by our tests."], "values": {"surface_energy_J_per_m2": 0.32, "ionisation_energy_eV": 5.8, "electron_affinity_eV": 0.37, "ionisation_energy_hse06_eV": 6.7, "electron_affinity_hse06_eV": -0.09, "filled_surface_states_above_valence_top_eV": 0.22, "tensile_surface_stress_averaged_over_directions_N_per_m": 0.0, "outer_atoms_move_out_from_slab_middle_A": {"H": -0.02}}, "structure": {"cell": {"a": 6.707, "b": 6.178, "c": 12.005, "beta": 113.11}, "sites": [["K", "4e", 0.2284, 0.1359, 0.318], ["Mg", "2a", 0, 0, 0], ["H", "4e", 0.1958, 0.6528, 0.3601], ["H", "4e", 0.2112, 0.7015, 0.9757], ["H", "4e", 0.3125, 0.1836, 0.5772], ["H", "4e", 0.4313, 0.0942, 0.1126], ["C", "4e", 0.2581, 0.6416, 0.174], ["O", "4e", 0.109, 0.7168, 0.4032], ["O", "4e", 0.1227, 0.7005, 0.6472], ["O", "4e", 0.2975, 0.1605, 0.0545], ["O", "4e", 0.3137, 0.5456, 0.2768], ["O", "4e", 0.3384, 0.5772, 0.0977]], "relaxed_in": "r²SCAN+rVV10", "starting_structure": "a calculated one from the Materials Project", "slab": {"atoms": 138, "thickness_A": 18.5, "surface_cell": {"a": 6.18, "b": 12.0, "gamma": 90.0}}}, "ground_state": {"method": "r²SCAN+rVV10", "program": "dft", "energy_above_hull_meV_per_atom": 0, "magnetic_order": "none"}, "notes_on_the_results": {"notes": ["The cut breaks 5.4 K–O (2.70 Å) bonds per nm², besides 5.4 H···O (1.73 Å) hydrogen bonds, for the two new faces together."]}, "run_times": {"this_property": ["The learned potential PET-OMat, first guess at the structure, which DFT may not use (46 atoms): 12 s on 4 vCPUs (Intel Xeon).", "The learned potential PET-OMat, screening and relaxations of candidate slabs, 4 runs: from 3.8 min (at most 128 atoms, 1 face) to 21 min (at most 200 atoms, 8 faces) on 16 vCPUs (Intel Xeon), summing to 39 min.", "r²SCAN+rVV10 relaxation in a fixed cell, 6 runs (6 k-points, cell with vacuum): from 26 s (92 atoms, 6 steps) to 86 s (138 atoms, 7 steps) on 16 vCPUs (AMD EPYC), summing to 4.7 min.", "r²SCAN+rVV10 single point, 12 runs: from 7 s (46 atoms, 32 k-points) to 60 s (138 atoms, 8 k-points, cell with vacuum) on 16 vCPUs (AMD EPYC), summing to 4.6 min.", "r²SCAN+rVV10 single point with band energies, 4 runs: from 5 s (46 atoms, 18 k-points, bands at 1 k-point) to 81 s (138 atoms, 8 k-points, bands at 14 k-points, cell with vacuum) on 16 vCPUs (AMD EPYC), summing to 3.4 min.", "r²SCAN+rVV10 single point with band energies (46 atoms, 12 k-points, bands at 1 k-point): 16 s on 4 vCPUs (AMD EPYC).", "HSE06 single point, 4 runs: from 13 s (46 atoms, 12 k-points) to 67 s (92 atoms, 4 k-points, cell with vacuum) on 16 vCPUs (AMD EPYC), summing to 2.5 min.", "Together these used 14 vCPU-hours.", "These runs were for 3 cuts of its faces together."]}}